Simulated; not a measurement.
{"formula": "VFe4Pd15", "space_group": "P4/mmm", "property": "orbital make-up of the electronic states", "method": {"name": "r²SCAN, with Löwdin's projections of the states", "program": "our DFT code", "known_error": "In our tests on 61 crystals, our DFT code and VASP agreed within 0.05 eV on a centre and 1 point on a share nine times in ten, but another choice of orbitals often changes a share by 10 to 60% of itself, and typically moves a centre by 0.1 eV, or by 0.3 for an early metal's d and 0.7 for a metal's p."}, "notes": ["Our DFT code projects the states on free atoms' orbitals, made orthogonal by Löwdin's method, and our own script averages over energy, so counts and shares are approximate.", "A shell's centre is the mean energy of the middle 80% of its filled states, over all its element's atoms, and its marks are the means around their 10% and 90% points. Its count includes its share of the bonds, so a formally empty shell has one too.", "Energies are from the Fermi level, and states are counted down to −12 eV, or −17 for V 3d. A shell may have gaps between its marks, so its centre is a mean and needn't be a level. Weight in a distant band can pull a mark far out, and the centre too.", "Densities of states are of both spins, and are converged to about 5%, except beside narrow peaks and in dips. Those at the Fermi level are averaged over about 0.1 eV, so beside a steep edge they take in its tail.", "The rest of the states lies in shells that aren't named, such as most elements' outer s, or in no orbital, as between the atoms. Most metals' empty p shells aren't projected on, so their neighbours' counts and shares take in part of that weight.", "The remaining notes are on the crystal's structure and ground state.", "r²SCAN puts the magnetic metals Cr, Fe and Co too low in energy beside many of their compounds, so one that has been made can seem unstable, most of all where that element is among its competing phases.", "r²SCAN can give a metal moments that are too large, or that the real one lacks, and can choose the wrong order."], "values": {"filled_shells": {"V 3d": {"electrons_per_atom": 3.6, "centre_eV": -1.88, "lower_mark_eV": -4.7, "upper_mark_eV": -0.2}, "Fe 3d": {"electrons_per_atom": 6.3, "centre_eV": -4.13, "lower_mark_eV": -5.6, "upper_mark_eV": -1.3}, "Pd 4d": {"electrons_per_atom": 9.3, "centre_eV": -2.99, "lower_mark_eV": -5.1, "upper_mark_eV": -1.0}}, "states_at_the_fermi_level_per_eV_per_atom": 0.52, "mean_states_per_eV_per_atom_in_ranges_from_the_fermi_level": {"−1.5 to 0 eV": 1.05, "−0.3 to 0 eV": 0.78, "0 to 0.3 eV": 0.56, "0 to 1.5 eV": 0.85}, "shares_at_the_fermi_level_percent": {"Pd 4d": 59, "V 3d": 16, "Fe 3d": 12, "the rest": 13}, "states_at_the_fermi_level_per_eV_per_atom_of_its_element": {"V 3d": 1.65, "Fe 3d": 0.32, "Pd 4d": 0.41}}, "structure": {"cell": {"a": 3.858, "c": 19.37}, "sites": [["V", "1a", 0, 0, 0], ["Fe", "2g", 0, 0, 0.2008], ["Fe", "2g", 0, 0, 0.4], ["Pd", "1c", 0.5, 0.5, 0], ["Pd", "2e", 0, 0.5, 0.5], ["Pd", "2h", 0.5, 0.5, 0.2006], ["Pd", "2h", 0.5, 0.5, 0.4004], ["Pd", "4i", 0, 0.5, 0.1002], ["Pd", "4i", 0, 0.5, 0.3006]], "relaxed_in": "r²SCAN", "starting_structure": "a calculated one from the Alexandria database"}, "ground_state": {"method": "r²SCAN", "program": "our DFT code", "energy_above_hull_meV_per_atom": 7, "magnetic_order": "ferromagnetic"}, "notes_on_the_results": {"notes": ["Within 1.5 eV of the Fermi level the density of states, per eV and atom and averaged over about 0.1 eV, is highest (1.76) at the lower end of that range. Within 1.5 eV of the Fermi level it is lowest (0.43) at +1.35 eV."]}, "run_times": {"this_property": ["Our DFT code, r²SCAN single point with density of states (20 atoms, 243 k-points, 1,156-point k-mesh for the density of states, spin-polarised): 1.8 min on 16 vCPUs (Intel Xeon)."]}}